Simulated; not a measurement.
{"fragment": "NH2", "formula": "H2N", "covered_by": "CH3*, 6 in the cell, or 5.9 a nm²", "face": "Ru(0001)", "about": "Part of a network of reactions for the thermal atomic layer deposition of Ru on itself. The slab was cut from the crystal at rev-vdW-DF2's lattice (a = 2.711, c = 4.276 Å), and is 6.4 Å thick, with its lowest 50% of atoms held. In rev-vdW-DF2's tests of this slab with Cl, CO and an adatom, a finer k-mesh than the energies' moved an energy of adsorption by up to 0.01 eV (0.5%), a wider cell (where the site was the same) by 0.01 eV (0.6%), and more held layers by 0.07 eV (3.3%), where the percentages are of those energies' mean size.", "method": "Plane-wave PAW DFT in our DFT code. rev-vdW-DF2 made the structures and vibrations, from starts that learned potentials proposed, and r²SCAN+rVV10, optB88-vdW and RPBE are single points on those structures. optB88-vdW is close kin to rev-vdW-DF2, so their agreement shows little. RPBE has no dispersion, so it binds large fragments too weakly, to the slab and to each other. A star marks what is adsorbed. Energies are electronic, with no zero-point energy unless they say so. PET-MAD ran with D3 dispersion. The slab is Ru64, with its lowest 32 atoms held, in a cell of 1.02 nm² by 22.5 Å, with a dipole correction. Its k-mesh is 2×2 shifted for structures and 3×3 shifted for energies, which are extrapolated from a Gaussian smearing of 0.2 eV. Each energy had a search for lower electronic states. rev-vdW-DF2's also tested for a magnet, and the other methods have spin only where it found one. In a bond or a structure the slab's atoms are marked (s) and the layer's (l), and z is from the slab's highest atom under the layer alone. Atoms count as bonded within 1.22 times the sum of their covalent radii plus 0.1 Å, and hollows of different stacking aren't told apart. Wavenumbers are with the slab held still, so by the reduced mass the stretch of a bond to one of its atoms is too low, by up to about half where that atom is much the lighter. The layer is held still too, so the stretch of a heavy atom's bond to one of its light atoms can be several times too low. The layer's copies are spectators, and whatever the equation names is added to them. Every structure has that same count, which stay whole on the slab but are arranged anew, and its energy is taken against the layer alone, as its own search arranged it, which needn't be the lowest way. What is added can squeeze the spectators into the rest of a small cell, which can cost more than on a wide face at this coverage. Only a metal atom that is added, bare or in a complex, may bond to spectators, and not if one of its ligands is their like. Any other bond to one counts as another species, and so as another step. Whether such a layer would form, or last at a process's temperature, isn't tested here.", "the_layer_alone_in_rev-vdW-DF2": {"copies_by_their_bonds": {"C to 3 Ru": 4, "C to 2 Ru": 2}}, "known_errors": ["Against 9 binding energies of H, O and small molecules on Ru, Rh and Ir, derived from measurements, the mean absolute error was 0.33 eV (29% of the mean size) in rev-vdW-DF2, 0.49 (43%) in r²SCAN+rVV10, 0.33 (29%) in optB88-vdW and 0.29 (25%) in RPBE. In rev-vdW-DF2, all of them were too strong. RPBE's error is mostly that of NH₃ and two alkanes, which it binds too weakly or not at all. In rev-vdW-DF2, 7 differences between them of over 0.2 eV (0.61 on average) were 25% off, and 100% had the right sign. So rev-vdW-DF2 missed our pass mark (0.2 eV and 25%, with differences under 50% off and 85% right in sign). Trends between faces are barely tested. No measured case had a halogen, a precursor or a large ligand, or was on Mo or a compound.", "That check is of clean faces. Among spectators only two values were checked, water's binding among O on Ru and CO's barrier to burning among O on Rh (with 0.44 of a layer, against the measured 0.5), and the mean absolute error was 0.18 eV (20% of the mean size) in rev-vdW-DF2, 0.33 (37%) in r²SCAN+rVV10, 0.18 (21%) in optB88-vdW and 0.27 (30%) in RPBE. These are too few for a pass.", "A lower arrangement may exist. A fragment that is no step's reactant has seldom had such a start.", "Of 161 random states and tops on covered faces, a search twice as long from another seed found one lower by over 0.1 eV for 29 (18%), by 1.12 eV at most, and only a higher one for 25. It found one for 1 of the 2 that had none.", "In 14 random cases with no spin in the narrower cells, VASP's r²SCAN+rVV10 gave the saddles' heights over their two ends within 0.008 eV of this program's on average (1.0% of their mean size), and 0.04 eV at worst."], "search": "The learned potential PET-MAD relaxed 72 starts, and then 32 changes to the lowest. Some were set aside, as a spectator broke up (12 starts); a spectator rose out of contact with the slab (2 starts). Another learned potential relaxed the lowest again. DFT relaxed 5 of the proposed structures.", "reaction": "NH3(g) → NH2* + 0.5 H2(g)", "its_energy_eV": {"covered": {"rev-vdW-DF2": -0.49, "r²SCAN+rVV10": -0.47, "optB88-vdW": -0.62, "RPBE": -0.01, "range": "0.61 eV, 153% of their mean size (0.15 eV without RPBE)", "signs": "too near zero to tell"}, "clean": {"rev-vdW-DF2": -0.75, "r²SCAN+rVV10": -0.81, "optB88-vdW": -0.73, "RPBE": -0.18}}, "rise_from_the_clean_face_eV": {"rev-vdW-DF2": 0.26, "r²SCAN+rVV10": 0.34, "optB88-vdW": 0.11, "RPBE": 0.17, "range": "0.23 eV, 105% of their mean size (0.23 eV without RPBE)", "signs": "agree"}, "in_rev-vdW-DF2": {"bonded": "N to 2 Ru", "bonded_on_the_clean_face": "N to 2 Ru", "bonds_to_the_slab_Å": {"N1–Ru(s)": [2.13, 2.13]}, "own_bonds_Å": {"N1–H2": 1.02, "N1–H3": 1.02}, "bader_charge_e": -0.38, "bader_charges_e": {"N1": -1.05, "H2": 0.34, "H3": 0.34}, "work_function_eV": {"the_layer_alone": 3.84, "with_it": 3.94}, "wavenumbers_cm-1": "218 283 464 613 617 668 1493 3336 3415", "to_the_nearest_spectators_Å": ["H3–H(l) 2.12", "H2–H(l) 2.19", "H2–H(l) 2.22"], "structure_Å": "N1 0.00 0.00 1.68; H2 -0.01 0.82 2.29; H3 0.00 -0.82 2.29; Ru(s) -1.28 0.05 -0.02; Ru(s) 1.31 0.05 0.00; H(l) 0.02 -2.94 2.20; H(l) 0.03 3.01 2.17; H(l) -1.99 1.77 2.57"}, "run_times": ["a search for a fragment's layers with the learned potential PET-MAD (120 atoms): 2,572 s on 16 vCPUs (AMD EPYC).", "anneals by molecular dynamics, and relaxations with a learned potential, and not DFT (88 atoms): 100 s on one shared H100.", "relaxations with a learned potential, and not DFT, 2 runs (88 to 91 atoms): 2 to 3 s each on one shared H100.", "rev-vdW-DF2 relaxation of a slab in our DFT code, 9 runs (88 to 91 atoms): 51 to 193 s each on 16 vCPUs (AMD EPYC, Intel Xeon).", "rev-vdW-DF2 single point on a slab in our DFT code, with a search for lower electronic states, 3 runs (88 to 91 atoms): 33 to 220 s each on 16 vCPUs (AMD EPYC).", "a search for a fragment's poses with the learned potential PET-MAD (67 atoms): 60 s on 16 vCPUs (AMD EPYC).", "a search for a fragment's poses among spectators with the learned potential PET-MAD (91 atoms): 252 s on 16 vCPUs (AMD EPYC).", "r²SCAN+rVV10 single point on a slab in our DFT code, with a search for lower electronic states, 2 runs (88 to 91 atoms): 124 to 153 s each on 16 vCPUs (AMD EPYC).", "optB88-vdW single point on a slab in our DFT code, with a search for lower electronic states, 2 runs (88 to 91 atoms): 43 to 47 s each on 16 vCPUs (AMD EPYC).", "RPBE single point on a slab in our DFT code, with a search for lower electronic states, 2 runs (88 to 91 atoms): 45 to 81 s each on 16 vCPUs (AMD EPYC).", "rev-vdW-DF2 force constants of an adsorbate by finite differences in our DFT code (91 atoms): 244 s on 16 vCPUs (AMD EPYC)."]}